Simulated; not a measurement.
{"formula": "NiSc2SnO6", "space_group": "R3", "property": "refractive index and optical absorption", "method": {"name": "r²SCAN+U by independent particles, moved to HSE06's gap, without excitons, local fields, phonons or spin–orbit coupling", "program": "dft", "known_error": "We have no test on magnets, and in our tests on 54 other crystals with direct gaps over 1.2 eV, it missed the refractive index measured below the gap by 3% on average."}, "notes": ["In a magnet one shift for all transitions is crude, and those within an ion's own shell, which colour many such crystals, are missing.", "The onsets share the error of HSE06's gap. In our tests on 44 magnetic insulators of 3d metals, HSE06 missed the measured gap, mostly an edge of absorption, by 0.7 eV on average, and was usually too wide.", "The remaining notes are on the crystal's structure and ground state.", "In our tests on oxides of divalent Mn or Ni, the gap in r²SCAN with a U was mostly too narrow, by up to 1.8 eV.", "r²SCAN+U can choose the wrong magnetic order, or give one to a crystal that really has none."], "values": {"refractive_index_at_long_wavelengths": 2.01, "electronic_permittivity": 4.04, "refractive_index_at_589_nm": 2.05, "refractive_index_at_589_nm_by_polarisation": {"across c": 2.07, "along c": 2.02}, "birefringence_at_long_wavelengths": 0.042, "birefringence_at_589_nm": 0.044, "abbe_number": 35, "onset_of_direct_absorption_at_1_per_μm_eV": 5.19, "onset_above_band_gap_eV": 0.36, "onset_of_direct_absorption_at_10_per_μm_eV": 5.6, "direct_absorption_at_589_nm_per_μm": 0, "efficiency_of_an_ideal_solar_cell_0.5_μm_thick_by_direct_absorption_percent": 0.0}, "structure": {"cell": {"a": 5.283, "c": 14.205}, "sites": [["Ni", "3a", 0, 0, 0], ["Sc", "3a", 0, 0, 0.2093], ["Sc", "3a", 0, 0, 0.7071], ["Sn", "3a", 0, 0, 0.4995], ["O", "9b", 0.0036, 0.7041, 0.6002], ["O", "9b", 0.0086, 0.3076, 0.1015]], "relaxed_in": "r²SCAN+U (U = 2.4 eV on Ni)", "starting_structure": "a calculated one from the Alexandria database"}, "ground_state": {"method": "r²SCAN+U", "program": "dft", "energy_above_hull_meV_per_atom": 59, "magnetic_order": "antiferromagnetic"}, "notes_on_the_results": {"notes": ["Every transition is moved up by 0.94 eV, which makes the least direct gap 4.86 eV, as in HSE06. The band gap in HSE06 is 4.82 eV, and without phonons nothing is absorbed between the two.", "The transition across r²SCAN+U's least direct gap is weak: its Kane energy 2|p|²/m is 0.18 eV, as a mean over polarisations (0.27 across c and 0.00 along c). That is summed over the 2 transitions within about 0.03 eV of the lowest. The first transition at that point whose mean Kane energy is 1 eV or more lies 0.46 eV higher.", "Direct absorption that is under 1 per μm, but can still matter in a thick piece, begins at the least direct gap of 4.86 eV.", "The polarisations' onsets lie close together: their spread, from where one reaches 1 per μm to where all do, is 0.03 eV.", "Up to 12 eV, the mean ε₂, smoothed, has peaks of 5.7 at 7.4 eV and 5.5 at 9.3 eV."]}, "run_times": {"this_property": ["HSE06 single point with band energies (20 atoms, 32 k-points, bands at 2 k-points, spin-polarised): 78 s on 16 vCPUs (AMD EPYC).", "r²SCAN+U single point with independent-particle optics, 2 runs (20 atoms, 196 k-points, spin-polarised): 64 s (1 k-point for the optics, 63 empty bands) and 22 min (83 empty bands) on 16 vCPUs (AMD EPYC).", "Together these used 6.6 vCPU-hours."]}}